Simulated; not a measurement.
{"title": "Selective deposition: a molecule's loss from a full layer of SiMe₂(NMe₂)₂ [bis(dimethylamino)dimethylsilane] on a disordered RuO₂ layer on Ru(0001), with 3.8 OH per nm² (a model of ruthenium's native oxide), by H₂ [hydrogen]", "notation": "A star marks what is bound to the surface. Where an atom or a bond is called the face's, it may be the layer's.", "scope": "Only a few sorts of loss were searched, and “the by-product” is whatever leaves the layer. The co-reactant has to react within the layer. Any that splits elsewhere on the metal and diffuses in is left out. No other isomer of what leaves was searched.", "series": [{"series": "Selective deposition: a molecule's loss from a layer of SiMe₂(NMe₂)₂ [bis(dimethylamino)dimethylsilane] on each surface, by H₂ [hydrogen]", "what_changes": "the surface"}, {"series": "Selective deposition: a molecule's loss from a layer of each inhibitor on a disordered RuO₂ layer on Ru(0001), with 3.8 OH per nm² (a model of ruthenium's native oxide), by H₂ [hydrogen]", "what_changes": "the inhibitor"}, {"series": "Selective deposition: a molecule's loss from a layer of SiMe₂(NMe₂)₂ [bis(dimethylamino)dimethylsilane] on a disordered RuO₂ layer on Ru(0001), with 3.8 OH per nm² (a model of ruthenium's native oxide), by each co-reactant", "what_changes": "the co-reactant"}], "method": {"slab": "The slab has 3 atomic layers of the metal, of which the lowest is held at the bulk's places, under 16 formula units of RuO₂ that a learned potential cooled from 1400 K. r²SCAN+rVV10 chose the places of three split water molecules, and then relaxed shaken forms and the potential's annealed ones, until 60 further shakes gained under 0.02 eV. It carries a layer of SiC₄H₁₂N from SiMe₂(NMe₂)₂, held by Si–O bonds, in place of some of the face's H (SiMe₂(NMe₂)₂ + H* → SiC₄H₁₂N* + C₂H₇N), with 3 in the cell, or 1.9 per nm². Learned potentials proposed that packing, and it's full by our own criterion. For each sort of loss up to three molecules were tried, from the half that the potential finds better held (or the nearest pairs, for a disulfide), and the easiest is given. A weaker one may go sooner, and the last ones later. For this record DFT relaxed all but the 25 held atoms of the slab's 183 (Ru₉₁Si₃C₁₂H₃₉N₃O₃₅), in a periodic cell of 13.49 by 13.49 Å at 120° (1.57 nm²) that is 27.5 Å high.", "dft": "Plane-wave PAW DFT, with a cutoff of 540 eV (around which the plane waves fade out), the single k-point (0.25, 0.25), Gaussian smearing of 0.2 eV and a dipole correction. Each gas is one molecule in a box, at the same cutoff. Structures were converged on r²SCAN+rVV10's own forces, to 0.03 eV/Å unless a doubt says otherwise, by our optimiser, in which a learned potential only chooses the next point. Each energy is then a single point with a search for lower electronic states, magnetic ones included.", "search_for_poses": "The bound state is the lowest unreacted one that the searches for reactions met, so only places near the reacting sites were tried.", "search_for_reactions": "The sorts of reaction were chosen by rule, from the molecule's groups and the face's sites. Each was searched with the potential PET-MAD (PET-MAD-S 1.6, learned from r²SCAN without spin), with D3(BJ) added, from many docked starts at a few sites of each kind, by climbing from half-made bonds and by driving them. DFT followed the likeliest paths of the likeliest sorts, going by their tops and by how firmly their products are held. A product is its own path's, and a lower one may lie at another site. A saddle has a negative curvature in DFT, and was followed down on both sides. No barrier was searched for between the gas, the bound state and a path's own start. A lower path, or another reaction altogether, may exist.", "warnings": "The optimiser's points go through the program's interface for dynamics, which can warn of a trajectory's energy whenever the search jumps to an unrelated structure. A real change of electronic state at a given structure shows against its single point, and is then listed as a doubt.", "states": "All of these are r²SCAN+rVV10's, unless a key names another method. An atom's number is its place in the cell, and a bonded neighbour is any atom within about 1.3 times the sum of the covalent radii, which at a saddle can be a mere contact. Energies count from the surface before the step, with any arriving gas far away. An imaginary wavenumber is from DFT's curvature along a direction that the optimiser's model gave, so its size is a lower limit. Atoms' moments are Hirshfeld's. Where a molecule has no bound empty level, its LUMO is a state of its box. A d band's centre is taken from 10 eV below the Fermi level to 5 eV above. The dipole is the whole cell's, and is positive where its positive end is on top. Lists of vibrations hold the other atoms still, and so can give a smaller imaginary one. Positions are those of the molecule and the atoms that hold it, with the vacuum along +z."}, "known_errors": ["This method's transition states missed our check against measurements: r²SCAN+rVV10 put 18 of 19, mostly of small molecules on silicon and metals, lower against the gas than experiments do, and was off by 0.38 eV on average (76% of their mean size, or 3.7 decades in a rate at 250 °C), and rev-vdW-DF2 by 0.30 eV (59%). A second check judged r²SCAN+rVV10's mean errors by pass marks that we fixed beforehand. Its measurements are mostly of small molecules, and its desorptions mostly of weakly bound ones, near 200 K. The 55 free-energy barriers to desorption from metals were 22% off, mostly too high, which passes, but is no better than guessing one value for all (rev-vdW-DF2 was 30% off, mostly too low, and misses). Without Au and Ag r²SCAN+rVV10's error is 32%, which would miss. The 31 on bare oxides and graphite were 18% off, which passes (rev-vdW-DF2 was 29% off, and misses). The 20 prefactors of desorption were 1.5 decades off, mostly too high, which only just passes, but is no better than guessing one value for all. The 16 free-energy barriers to a first reaction on metals were 26% off, mostly too low, which misses (rev-vdW-DF2 was 26% off, mostly too low, and misses). The 14 free-energy barriers to a layer's decomposition on metals were 51% off, mostly too high, which misses, and is no better than guessing one value for all (rev-vdW-DF2 was 50% off, and misses). The worst was four times too high, in a perfect layer that left its fragments no free site, and 3 more layers gave no value. The 10 chances that a precursor reacts at a collision were 4.2 decades off, too high in 8, which misses, and is no better than guessing one value for all (rev-vdW-DF2 was 4.0 decades off, too high in 8, and misses). About half of those references are our estimates from the dose that saturates a face, whereas the calculation is for its best site. The 12 chances that H₂ or CH₄ reacts at a collision with a metal were 1.6 decades off, too high in 12, which passes (rev-vdW-DF2 was 1.0 decades off, too high in 10, and passes). The 43 full layers' densities were 27% off, which misses. On metals the outcome was right for 42 of 43 molecules that react on heating, and 18 of 27 that leave whole, which misses. Another 5 of its slowest cases hadn't ended. No rate was checked for a precursor of Mo, Ru or Hf, on a native oxide, or for any precursor on a layer.", "Outside the rates, energies are electronic ones, extrapolated to no smearing, with no zero-point, thermal or entropy terms and no spin–orbit coupling. They hold for this slab and coverage, and the slab's size wasn't varied for this case.", "The layer is one small, perfect patch, and its neighbours' rearranging adds noise to every energy. A molecule beside a gap, a step or an earlier loss may go much sooner. One that has made further bonds to the face or to its neighbours, which this layer leaves out, may go much later.", "These are calculated steps on ideal slabs, and no forecast of whether or where a film grows, even where the methods agree. A rule that we built on such steps called 22 of 50 published cases of selective deposition rightly (44%), where always saying “no selectivity” gets 25."], "doubts": ["Some of these results are doubtful; see the notes after them."], "binding": {"reference": "The binding counts from another form of the surface, 0.03 eV below the prepared one in r²SCAN+rVV10, which was met in this search, so that the surface's own rearrangement isn't taken for binding. “The surface alone” below is that form, whose levels and dipole can differ from the prepared one's.", "value": {"quantity": "adsorption energy, which is negative where it binds. With its sign turned it's the barrier to desorption, if none lies in the way of adsorption", "eV": {"r²SCAN+rVV10": -0.06, "optB88-vdW": -0.09, "rev-vdW-DF2": -0.06, "RPBE": 0.05}, "agreement": "The slab's 3 methods with dispersion agree on the sign, and span 0.03 eV, about a value near zero. RPBE, without dispersion, has the opposite sign to r²SCAN+rVV10."}, "held_by": "no bond or hydrogen bond, going by distances", "shortest_distances_Å": {"its H to the face's O": 2.55}, "states": {"the surface alone": {"bonded_neighbours_Å": {"O102": "Ru85 1.96, Ru115 1.98, Ru103 2.05", "Ru103": "O116 1.94, O108 1.96, O83 1.97, O87 2.00, O102 2.05, O84 2.12"}, "bader_charges_e": {"O102": -0.9, "Ru103": 1.71}, "moments_muB": {"cell": -2.61, "O102": 0.01, "Ru103": -0.45}, "work_function_eV": 4.47, "d_band_centres_from_the_fermi_level_eV": {"Ru103": -1.59}, "cell's_moment_by_method_muB": {"r²SCAN+rVV10": 2.6, "rev-vdW-DF2": 0.2, "optB88-vdW": 0.2, "RPBE": 0.2}, "dipole_e_Å": 0.7}, "the free molecule": {"bonded_neighbours_Å": {"H184": "H185 0.74", "H185": "H184 0.74"}, "bader_charges_e": {"H184": 0.0, "H185": 0.0}, "homo_lumo_gap_eV": {"r²SCAN+rVV10": 10.91}}, "the bound molecule": {"bonded_neighbours_Å": {"O102": "Ru85 1.96, Ru115 1.98, Ru103 2.05", "Ru103": "O116 1.94, O108 1.96, O83 1.96, O87 1.99, O102 2.05, O84 2.12", "H184": "H185 0.75", "H185": "H184 0.75"}, "bader_charges_e": {"O102": -0.91, "Ru103": 1.72, "H184": -0.03, "H185": 0.03, "sum over the atoms from the gas": 0.0}, "moments_muB": {"cell": -2.6, "O102": 0.01, "Ru103": -0.46, "H184": 0.0, "H185": 0.0}, "work_function_eV": 4.45, "dipole_e_Å": 0.71}}, "vibrations": {"method": "r²SCAN+rVV10, harmonic, with imaginary wavenumbers written as negative", "moving_atoms": "H2", "zero_point_energy_less_the_reactants_eV": 0.06, "wavenumbers_per_cm": [4367, 301, 228, 171, 149, 142]}, "positions_Å": "O83 2.74 -6.58 11.99; O84 1.70 -4.01 12.13; Ru85 3.73 -3.62 12.62; O87 0.07 -6.82 12.29; O102 3.33 -5.11 13.83; Ru103 1.48 -5.79 13.26; O108 1.62 -7.33 14.46; Ru115 4.58 -6.19 12.75; O116 0.39 -4.58 14.33; H184 2.91 -5.00 17.08; H185 2.87 -5.09 16.34"}, "notes_on_the_binding": ["In optB88-vdW the atoms' moments differ much from r²SCAN+rVV10's in the surface alone and the bound molecule.", "In rev-vdW-DF2 the atoms' moments differ much from r²SCAN+rVV10's in the surface alone and the bound molecule.", "In RPBE the atoms' moments differ much from r²SCAN+rVV10's in the surface alone and the bound molecule."], "reactions": [{"sort": "the group's replacement by the co-reactant", "equation": "C₄H₁₂NOSi* + H₂ → C₄H₁₃NOSi + H*", "reacting_bonds": {"where_the_path's_search_began": "at a Ru atom bonded to five O, for the first molecule that was tried", "bonds_to_form": ["H185–O126"], "bonds_to_break": ["H184–H185"], "pairs_that_the_search_drew_together": ["H184–Ru88"], "bonds_free_to_break_or_stay": ["O126–Ru82", "O126–Ru88"]}, "outcome": "One saddle was found on the path.", "doubts": ["Some of these results are doubtful; see the notes after them."], "reference": "Its energies count from another form of the surface, 0.03 eV below the prepared one in r²SCAN+rVV10.", "values": [{"quantity": "barrier, from the bound molecule to the highest saddle", "eV": {"r²SCAN+rVV10": 0.27, "optB88-vdW": 0.29, "rev-vdW-DF2": 0.27, "RPBE": 0.27}, "agreement": "The slab's 3 methods with dispersion span 0.02 eV, or 7% of r²SCAN+rVV10's value."}, {"quantity": "energy of the highest saddle, from the reactants apart", "eV": {"r²SCAN+rVV10": 0.21, "optB88-vdW": 0.21, "rev-vdW-DF2": 0.22, "RPBE": 0.31}}, {"quantity": "reaction energy with all the products on the surface, from the reactants apart", "eV": {"r²SCAN+rVV10": -0.65, "optB88-vdW": -0.51, "rev-vdW-DF2": -0.56, "RPBE": -0.43}}, {"quantity": "reaction energy with the by-product in the gas, from the reactants apart", "eV": {"r²SCAN+rVV10": 0.96, "optB88-vdW": 1.12, "rev-vdW-DF2": 0.77, "RPBE": -1.01}}, {"quantity": "desorption energy of the by-product, which includes the surface's relaxation afterwards, with no barrier searched for", "eV": {"r²SCAN+rVV10": 1.61, "optB88-vdW": 1.64, "rev-vdW-DF2": 1.33, "RPBE": -0.59}}], "notes": ["In optB88-vdW the atoms' moments differ much from r²SCAN+rVV10's in the surface before the step, the saddle, the path's end, the adsorbed complex and the surface after the step.", "In rev-vdW-DF2 the atoms' moments differ much from r²SCAN+rVV10's in the surface before the step, the saddle, the path's end, the adsorbed complex and the surface after the step.", "In RPBE the atoms' moments differ much from r²SCAN+rVV10's in the surface before the step, the saddle, the path's end, the adsorbed complex and the surface after the step."], "states": [{"state": "the path's start", "is": "a minimum", "energy_eV": 0.19, "lengths_Å": {"H185–O126": 2.66, "H184–H185": 0.75, "H184–Ru88": 2.74, "O126–Ru82": 1.95, "O126–Ru88": 3.06}, "other_bonds_since_the_reactants": "Ru55–O92 parted"}, {"state": "the saddle", "is": "a saddle", "energy_eV": 0.21, "lengths_Å": {"H185–O126": 2.19, "H184–H185": 0.76, "H184–Ru88": 2.25, "O126–Ru82": 1.95, "O126–Ru88": 3.2}, "angles_deg": {"H184–H185–O126": 174, "Ru82–O126–H185": 129, "Ru88–O126–H185": 44}, "imaginary_wavenumber_per_cm": 61, "bonded_neighbours_Å": {"Ru82": "O122 1.90, O126 1.95, O99 2.06, O92 2.06, O93 2.06, Ru60 2.78", "Ru88": "O120 1.92, O98 1.99, O119 2.00, O92 2.04, Ru55 2.58, Ru51 2.67, Ru56 2.68", "O126": "Si148 1.65, Ru82 1.95", "H184": "H185 0.76", "H185": "H184 0.76"}, "bader_charges_e": {"Ru82": 1.45, "Ru88": 1.21, "O126": -1.32, "H184": 0.0, "H185": 0.03}, "moments_muB": {"cell": -2.49, "Ru82": -0.44, "Ru88": -0.69, "O126": -0.04, "H184": 0.0, "H185": 0.0}, "work_function_eV": 4.53, "dipole_e_Å": 0.64, "other_bonds_since_the_reactants": "Ru55–O92 parted"}, {"state": "the path's end", "is": "a minimum", "energy_eV": -0.65, "lengths_Å": {"H185–O126": 0.99, "H184–H185": 2.51, "H184–Ru88": 1.59, "O126–Ru82": 2.15, "O126–Ru88": 3.41}, "bonded_neighbours_Å": {"Ru82": "O122 1.89, O92 2.04, O93 2.06, O99 2.06, O126 2.15, Ru60 2.75", "Ru88": "H184 1.59, O98 1.93, O120 1.95, O119 2.00, O92 2.08, Ru55 2.60, Ru56 2.75, Ru51 2.81", "O126": "H185 0.99, Si148 1.71, Ru82 2.15", "H184": "Ru88 1.59", "H185": "O126 0.99"}, "bader_charges_e": {"Ru82": 1.34, "Ru88": 1.19, "O126": -1.39, "H184": -0.1, "H185": 0.64}, "moments_muB": {"cell": -0.8, "Ru82": -0.38, "Ru88": 0.24, "O126": 0.0, "H184": 0.0, "H185": 0.0}, "work_function_eV": 4.38, "dipole_e_Å": 0.78, "other_bonds_since_the_reactants": "Ru55–O92 parted"}, {"state": "the surface after the step", "is": "a minimum", "lengths_Å": {"H184–Ru88": 1.61}, "bonded_neighbours_Å": {"Ru82": "O122 1.90, O99 2.02, O92 2.02, O93 2.08, Ru60 2.68", "Ru88": "H184 1.61, O98 1.92, O120 1.95, O119 2.00, O92 2.09, Ru55 2.64, Ru56 2.75, Ru51 2.85", "H184": "Ru88 1.61"}, "bader_charges_e": {"Ru82": 1.15, "Ru88": 1.19, "H184": -0.15}, "moments_muB": {"cell": -1.36, "Ru82": -0.04, "Ru88": 0.09, "H184": 0.0}, "work_function_eV": 4.59, "cell's_moment_by_method_muB": {"r²SCAN+rVV10": 1.4, "rev-vdW-DF2": 0.2, "optB88-vdW": 0.1, "RPBE": 0.4}, "dipole_e_Å": 0.59}, {"state": "the leaving gas", "is": "a molecule of SiC₄H₁₃NO", "lengths_Å": {"H185–O126": 0.96}, "bonded_neighbours_Å": {"O126": "H185 0.96, Si148 1.65", "H185": "O126 0.96"}, "bader_charges_e": {"O126": -1.43, "H185": 0.58}, "homo_lumo_gap_eV": {"r²SCAN+rVV10": 4.87}}], "vibrations_at_its_top": {"method": "r²SCAN+rVV10, harmonic, with imaginary wavenumbers written as negative", "moving_atoms": "C4H14NOSi", "zero_point_energy_less_the_reactants_eV": 0.09, "wavenumbers_per_cm": [4089, 3113, 3111, 3101, 3100, 3099, 3090, 3023, 3015, 3013, 3000, 2964, 2956, 1516, 1493, 1475, 1467, 1462, 1448, 1446, 1444, 1433, 1427, 1292, 1262, 1259, 1192, 1150, 1110, 1081, 999, 848, 822, 816, 781, 778, 745, 682, 673, 609, 553, 440, 404, 375, 357, 343, 315, 291, 255, 248, 237, 210, 200, 178, 163, 152, 129, 122, 114, 88, 71, 45, -30]}, "positions_Å": {"the saddle": "Ru51 -5.41 12.49 10.22; Ru55 -4.06 10.13 10.05; Ru56 -2.70 12.56 10.12; Ru60 -1.36 10.09 10.24; Ru82 -0.54 10.54 12.85; Ru88 -3.96 11.50 12.24; O92 -2.41 10.19 12.06; O93 -0.04 12.37 12.07; O98 -5.49 12.77 12.21; O99 -1.26 8.78 13.65; O119 -5.43 10.32 12.90; O120 -2.72 12.95 12.02; O122 1.08 10.63 13.84; O126 -1.50 11.46 14.28; Si148 -1.53 11.36 15.93; C149 -1.74 13.12 16.51; H150 -1.99 13.17 17.58; H151 -0.84 13.71 16.33; H152 -2.53 13.63 15.94; C153 -2.96 10.25 16.40; H154 -2.91 9.29 15.88; H155 -3.91 10.71 16.12; H156 -2.99 10.06 17.47; C157 1.07 11.51 16.94; N158 -0.12 10.72 16.68; C159 0.14 9.30 16.70; H160 1.81 11.44 16.13; H161 0.81 12.57 17.06; H162 1.55 11.17 17.86; H163 0.60 9.01 17.66; H164 0.80 8.97 15.89; H165 -0.79 8.74 16.60; H184 -4.28 12.41 14.27; H185 -3.56 12.18 14.33", "the surface after the step": "Ru60 -1.34 10.11 10.17; Ru82 -0.58 10.45 12.72; Ru88 -3.94 11.44 12.35; O92 -2.42 10.06 11.96; O93 -0.08 12.35 12.05; O99 -1.30 8.78 13.62; O122 0.97 10.67 13.78; H184 -3.26 11.27 13.79"}, "notes_on_the_results": {"doubts": ["As the surface before the step was relaxed, Ru88–O126 formed, so it may differ from its description."]}}, {"sort": "the group's removal with the co-reactant", "equation": "C₄H₁₂NSi* + H₂ → C₄H₁₃NSi + H*", "reacting_bonds": {"where_the_path's_search_began": "with its hydrogen going to an O atom bonded to two Ru and one Si, for the second molecule that was tried", "bonds_to_form": ["Si130–H184", "H185–O110"], "bonds_to_break": ["H184–H185", "Si130–O110"], "bonds_free_to_break_or_stay": ["N140–Ru118"]}, "outcome": "One saddle was found on the path. The product has a lower form, which a learned potential found and DFT relaxed, and the way to it wasn't calculated.", "reference": "Its energies count from another form of the surface, 0.03 eV below the prepared one in r²SCAN+rVV10.", "values": [{"quantity": "barrier, from the bound molecule to the highest saddle", "eV": {"r²SCAN+rVV10": 2.01, "optB88-vdW": 2.13, "rev-vdW-DF2": 2.02, "RPBE": 2.23}, "agreement": "The slab's 3 methods with dispersion span 0.12 eV, or 6% of r²SCAN+rVV10's value."}, {"quantity": "energy of the highest saddle, from the reactants apart", "eV": {"r²SCAN+rVV10": 1.96, "optB88-vdW": 2.05, "rev-vdW-DF2": 1.97, "RPBE": 2.28}}, {"quantity": "reaction energy with all the products on the surface, from the reactants apart", "eV": {"r²SCAN+rVV10": 0.52, "optB88-vdW": 0.53, "rev-vdW-DF2": 0.51, "RPBE": 0.46}}, {"quantity": "reaction energy with the by-product in the gas, from the reactants apart", "eV": {"r²SCAN+rVV10": 2.53, "optB88-vdW": 2.59, "rev-vdW-DF2": 2.29, "RPBE": 0.51}}, {"quantity": "the same, with the product in its settled form", "eV": {"r²SCAN+rVV10": 2.32, "optB88-vdW": 2.27, "rev-vdW-DF2": 1.96, "RPBE": 0.22}}, {"quantity": "desorption energy of the by-product, which includes the surface's relaxation afterwards, with no barrier searched for", "eV": {"r²SCAN+rVV10": 2.01, "optB88-vdW": 2.05, "rev-vdW-DF2": 1.79, "RPBE": 0.05}}], "notes": ["In optB88-vdW the atoms' moments differ much from r²SCAN+rVV10's in the surface before the step, the saddle, the path's end, the adsorbed complex, the surface after the step and the settled product.", "In rev-vdW-DF2 the atoms' moments differ much from r²SCAN+rVV10's in the surface before the step, the saddle, the path's end, the adsorbed complex, the surface after the step and the settled product.", "In RPBE the atoms' moments differ much from r²SCAN+rVV10's in the surface before the step, the saddle, the path's end, the adsorbed complex, the surface after the step and the settled product."], "states": [{"state": "the saddle", "is": "a saddle", "energy_eV": 1.96, "lengths_Å": {"Si130–H184": 1.74, "H185–O110": 1.19, "H184–H185": 1.05, "Si130–O110": 1.86, "N140–Ru118": 2.11}, "angles_deg": {"H185–H184–Si130": 78, "O110–Si130–H184": 71, "H184–H185–O110": 139, "Si130–O110–H185": 71}, "imaginary_wavenumber_per_cm": 1276, "bonded_neighbours_Å": {"O110": "H185 1.19, Si130 1.86, Ru112 2.11, Ru118 2.11", "Ru118": "O111 1.89, O113 1.97, O77 2.03, O128 2.06, O110 2.11, N140 2.11", "Si130": "H184 1.74, H185 1.85, C135 1.85, C131 1.88, O110 1.86, N140 1.90", "N140": "C139 1.47, C141 1.48, Si130 1.90, Ru118 2.11", "H184": "Si130 1.74", "H185": "O110 1.19, Si130 1.85"}, "bader_charges_e": {"O110": -1.29, "Ru118": 1.7, "Si130": 3.0, "N140": -1.32, "H184": -0.53, "H185": 0.46}, "moments_muB": {"cell": -2.73, "O110": 0.02, "Ru118": 0.99, "Si130": 0.01, "N140": 0.0, "H184": 0.0, "H185": 0.0}, "work_function_eV": 4.61, "dipole_e_Å": 0.58}, {"state": "the path's end", "is": "a minimum", "energy_eV": 0.52, "lengths_Å": {"Si130–H184": 1.47, "H185–O110": 0.98, "H184–H185": 2.62, "Si130–O110": 2.97, "N140–Ru118": 2.16}, "bonded_neighbours_Å": {"O110": "H185 0.98, Ru112 2.04, Ru118 2.07", "Ru118": "O111 1.89, O113 1.98, O77 2.03, O128 2.07, O110 2.07, N140 2.16", "Si130": "H184 1.47, C135 1.85, C131 1.87, N140 1.87", "N140": "C139 1.49, C141 1.49, Si130 1.87, Ru118 2.16", "H184": "Si130 1.47", "H185": "O110 0.98"}, "bader_charges_e": {"O110": -1.13, "Ru118": 1.73, "Si130": 2.93, "N140": -1.36, "H184": -0.69, "H185": 0.62}, "moments_muB": {"cell": -2.74, "O110": 0.03, "Ru118": 1.04, "Si130": 0.0, "N140": 0.0, "H184": 0.0, "H185": 0.0}, "work_function_eV": 4.51, "dipole_e_Å": 0.67}, {"state": "the surface after the step", "is": "a minimum", "lengths_Å": {"H185–O110": 0.98}, "bonded_neighbours_Å": {"O110": "H185 0.98, Ru118 2.01, Ru112 2.03", "Ru118": "O111 1.92, O113 1.95, O110 2.01, O128 2.04, O77 2.18", "H185": "O110 0.98"}, "bader_charges_e": {"O110": -1.11, "Ru118": 1.64, "H185": 0.62}, "moments_muB": {"cell": -0.23, "O110": 0.07, "Ru118": 2.15, "H185": 0.01}, "work_function_eV": 5.07, "cell's_moment_by_method_muB": {"r²SCAN+rVV10": 0.2, "rev-vdW-DF2": 1.6, "optB88-vdW": 1.8, "RPBE": 2.2}, "dipole_e_Å": 0.18}, {"state": "the settled product", "bonded_neighbours_Å": {"O110": "H185 0.97, Ru118 1.96, Ru112 2.07", "Ru118": "O111 1.87, O77 1.90, O110 1.96, O113 1.99, O128 2.09", "H185": "O110 0.97"}, "bader_charges_e": {"O110": -1.08, "Ru118": 1.66, "H185": 0.61}, "moments_muB": {"cell": -1.84, "O110": -0.02, "Ru118": -0.21, "H185": 0.0}, "work_function_eV": 5.04, "dipole_e_Å": 0.2}]}], "notes_on_the_results": {"doubts": ["This is one patch of 1.6 nm², whose sites differ from each other and from other patches', and it has many forms of much the same energy. Its thickness and oxygen content were set, and not calculated. In r²SCAN+rVV10 some of its Ru have weak moments, which weren't checked against a measurement.", "The layer is crowded, in that its weakest molecule gains 0.4 eV less than a lone one in r²SCAN+rVV10. Any one molecule's loss can relieve that, so a fast loss may only thin the layer."]}, "run_times": ["a run of the DFT code that needed more memory, 21 runs (165 to 185 atoms): 801 to 6,727 s each on 16 vCPUs (AMD EPYC, Intel Xeon).", "r²SCAN+rVV10 relaxation, with the learned potential PET-MAD choosing the steps, 9 runs (165 to 185 atoms): 802 to 3,633 s each on 32 vCPUs (AMD EPYC, Intel Xeon).", "r²SCAN+rVV10 single point, with a search for lower electronic states, 16 runs (165 to 185 atoms): 712 to 4,844 s each on 16 vCPUs (AMD EPYC, Intel Xeon).", "r²SCAN+rVV10 relaxation of a molecule in the DFT code, with the learned potential PET-MAD choosing the steps, 3 runs (2 to 20 atoms): 13 to 118 s each on 8 vCPUs (AMD EPYC, Intel Xeon).", "r²SCAN+rVV10 single point of a molecule in the DFT code, with a search for lower electronic states, 3 runs (2 to 20 atoms): 18 to 147 s each on 8 vCPUs (AMD EPYC, Intel Xeon).", "search for the step's paths with the learned potential PET-MAD and D3(BJ), 2 runs (185 atoms): 4,363 to 6,148 s each on 32 vCPUs (Intel Xeon).", "r²SCAN+rVV10 search for saddles and their ends in the DFT code, with the learned potential PET-MAD choosing the steps, 2 runs (185 atoms): 6,290 to 8,756 s each on 32 vCPUs (AMD EPYC, Intel Xeon).", "anneals by molecular dynamics, and relaxations with a learned potential, and not DFT, 2 runs (165 to 166 atoms): 20 to 56 s each on one shared H100.", "rev-vdW-DF2 single point of a molecule in the DFT code, with a search for lower electronic states, 3 runs (2 to 20 atoms): 10 to 56 s each on 8 vCPUs (AMD EPYC, Intel Xeon).", "optB88-vdW single point of a molecule in the DFT code, with a search for lower electronic states, 3 runs (2 to 20 atoms): 10 to 119 s each on 8 vCPUs (AMD EPYC, Intel Xeon).", "RPBE single point of a molecule in the DFT code, with a search for lower electronic states, 3 runs (2 to 20 atoms): 6 to 33 s each on 8 vCPUs (AMD EPYC, Intel Xeon).", "rev-vdW-DF2 single point, with a search for lower electronic states, 3 runs (166 to 183 atoms): 1,542 to 2,869 s each on 16 vCPUs (Intel Xeon).", "optB88-vdW single point, with a search for lower electronic states, 3 runs (166 to 183 atoms): 1,812 to 2,834 s each on 16 vCPUs (Intel Xeon).", "RPBE single point, with a search for lower electronic states, 3 runs (166 to 183 atoms): 856 to 3,039 s each on 16 vCPUs (AMD EPYC, Intel Xeon).", "rev-vdW-DF2 single points on 4 structures in the DFT code, with a search for lower electronic states, 2 runs (185 atoms): 5,209 to 10,473 s each on 16 vCPUs (Intel Xeon).", "optB88-vdW single points on 4 structures in the DFT code, with a search for lower electronic states, 2 runs (185 atoms): 2,941 to 10,306 s each on 16 vCPUs (AMD EPYC, Intel Xeon).", "RPBE single points on 4 structures in the DFT code, with a search for lower electronic states, 2 runs (185 atoms): 3,626 to 4,598 s each on 16 vCPUs (Intel Xeon).", "r²SCAN+rVV10 relaxation, with the learned potential PET-MAD choosing the steps (166 atoms): 2,732 s on 16 vCPUs (Intel Xeon).", "r²SCAN+rVV10 force constants by finite differences in the DFT code, 10 runs (165 to 185 atoms): 809 to 13,629 s each on 32 vCPUs (AMD EPYC, Intel Xeon).", "r²SCAN+rVV10 force constants by finite differences in the DFT code, 2 runs (2 to 20 atoms): 25 to 2,203 s each on 8 vCPUs (AMD EPYC, Intel Xeon)."]}